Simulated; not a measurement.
{"formula": "CaCr3(BO3)4", "space_group": "R32", "property": "relaxed structure and formation energy", "method": {"name": "r²SCAN+U (U = 1 eV on Cr)", "program": "dft", "known_error": "On oxides and halides with a U in our tests, it missed measured formation enthalpies by 0.03 eV per atom and volumes by 1% on average. Its competing phases and elements may have used any of our builds. Put on one zero, their energies agreed within 0.13 meV per atom in nine of ten, but about one magnetic run in fifty ended in another state."}, "notes": ["A learned potential took the relaxation's first steps, and DFT finished it. No distortion of lower symmetry was looked for, except any that an order of spins or orbitals brings, so the crystal may be unstable against one.", "The hull is built from a list of measured and predicted phases of these elements, in the same method. Most of those were relaxed by a learned potential and then loosely by DFT, which in a few left the potential's cell as it was.", "The energies of the metals with a U, and of O₂, F₂ and Cl₂, each have a shift that is fitted to measured formation enthalpies.", "The states at the Fermi level are averaged over about 0.1 eV.", "A label such as B1 counts that element's sites, in the structure's order.", "The formation energy is relative to fcc Ca, Cr's fitted energy, α-rhombohedral B and O₂'s fitted energy.", "Our list of phases has no other structure of this formula, so none was compared.", "r²SCAN+U can choose the wrong magnetic order, or give one to a crystal that really has none."], "caution": "Some of these results are doubtful; see the notes after them.", "structure": {"cell": {"a": 9.474, "c": 7.409}, "sites": [["Ca", "3a", 0, 0, 0], ["Cr", "9d", 0.5533, 0, 0], ["B", "3b", 0, 0, 0.5], ["B", "9e", 0.4433, 0, 0.5], ["O", "9e", 0.5897, 0, 0.5], ["O", "9e", 0.8543, 0, 0.5], ["O", "18f", 0.0289, 0.216, 0.1907]], "relaxed_in": "r²SCAN+U (U = 1 eV on Cr)", "before_relaxation": {"source": "a calculated one from the Alexandria database", "space_group": "R32", "cell": {"a": 9.604, "c": 7.572}, "sites": [["Ca", "3a", 0, 0, 0], ["Cr", "9d", 0.5529, 0, 0], ["B", "3b", 0, 0, 0.5], ["B", "9e", 0.4442, 0, 0.5], ["O", "9e", 0.5894, 0, 0.5], ["O", "9e", 0.8555, 0, 0.5], ["O", "18f", 0.0274, 0.2153, 0.1889]]}}, "values": {"formation_energy_eV_per_atom": -2.612, "energy_above_hull_meV_per_atom": 40, "band_gap_eV": 0.0, "states_at_fermi_level_per_eV_per_atom": 0.26, "unenhanced_sommerfeld_coefficient_mJ_per_K2_per_mol_of_atoms": 0.6, "density_g_per_cm3": 3.73, "volume_Å3_per_atom": 9.6, "magnetic_order": "ferromagnetic", "kind_of_order_is_decided_in_this_method": true, "net_moment_μB_per_formula_unit": 8.0, "dimensions_of_bonding": 3, "is_polar": false, "nearest_neighbours_Å": {"B–O": 1.36, "Cr–O": 1.9, "Ca–O": 2.39}, "neighbours": {"Ca": "6 O at 2.39 Å [distorted CaO₆ trigonal prism; 6 more O at 3.12 Å]", "Cr": "6 O (2 at 1.90, 2 at 1.98 and 2 at 2.00 Å) [CrO₆ octahedron, angles 78 to 97°]", "B1 and B2": "3 O at 1.36 to 1.39 Å", "O1 and O2": "1 B at 1.38 to 1.39 Å and 2 Cr at 1.98 to 2.00 Å", "O3": "1 B at 1.36 Å, 1 Cr at 1.90 Å (B–O–Cr 135°) and 1 Ca at 2.39 Å"}, "shortest_distances_of_other_pairs_Å": {"Cr–Cr": 3.09, "Ca–Cr": 3.72}, "lowest_mixture_of_other_formulas": [{"formula": "CrBO3", "space_group": "R-3c", "share_of_atoms": 0.5, "formation_energy_eV_per_atom": -2.55, "structure_is_from": "the Materials Project"}, {"formula": "CaCrB3O7", "space_group": "Cmme", "share_of_atoms": 0.4, "formation_energy_eV_per_atom": -2.829, "structure_is_by_analogy": true}, {"formula": "CaCrO4", "space_group": "I4_1/amd", "share_of_atoms": 0.1, "formation_energy_eV_per_atom": -2.456, "structure_is_from": "the Materials Project"}], "energy_above_that_mixture_meV_per_atom": 40}, "notes_on_the_results": {"notes": ["Through its 6 O, Ca shares corners with 6 Cr and 6 B. Through its 6 O, Cr shares edges with 2 Cr, and corners with 2 Ca and 6 B. Through its 3 O, B1 shares corners with 6 Cr. Through its 3 O, B2 shares corners with 2 Ca and 4 Cr.", "Occupations of the d shells' natural orbitals, out of 1 for each spin, with U = 1 eV on Cr: Cr, majority 0.98, 0.96, 0.84, 0.33, 0.31 and minority 0.26, 0.24, 0.10, 0.09 × 2.", "The electrons with a U may settle in several states, and this is the lowest that a search found in this cell.", "Its Fermi level lies about 0.3 eV below a gap of about 2.7 eV, with 1 hole between them for every 20 atoms. A functional without exact exchange, or a high symmetry, can spread out a carrier that the real crystal traps.", "The crystal comes out as a metal with its U, which suits insulators: a U favours moments, and an order of charges or orbitals that would open a gap can be missed."]}, "run_times": {"relaxation_and_ground_state": ["The learned potential PET-OMat, first guess at the structure, which DFT may not use (20 atoms): 9 s on 4 vCPUs (AMD EPYC).", "r²SCAN+U single point, 6 runs (20 atoms): from 13 s (3×3×3 k-mesh, spin-polarised, light settings) to 29 s (160 k-points, spin-polarised, light settings) on 4 vCPUs (AMD EPYC), summing to 1.9 min.", "r²SCAN+U single point, 15 runs (spin-polarised): from 13 s (20 atoms, 180 k-points, light settings) to 4.2 min (40 atoms, 256 k-points) on 16 vCPUs (AMD EPYC), summing to 13 min.", "r²SCAN+U search for the lowest filling of the orbitals, 2 runs (20 atoms, 3×3×3 k-mesh, spin-polarised, light settings): 17 to 37 s each on 4 vCPUs (AMD EPYC).", "r²SCAN+U relaxation, 3 runs (spin-polarised, 6 steps): from 30 s (20 atoms, 6×6×6 k-mesh) to 2.7 min (40 atoms, 96 k-points) on 16 vCPUs (AMD EPYC), summing to 5.0 min.", "r²SCAN+U single point with band energies, 3 runs (20 atoms, 8×8×8 k-mesh, spin-polarised): from 26 s (bands at 12 k-points) to 50 s (bands at 164 k-points) on 16 vCPUs (AMD EPYC), summing to 1.8 min.", "Together these used 5.5 vCPU-hours."]}}